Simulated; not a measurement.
{"formula": "Ca2MgPd3Ga4", "space_group": "P-4m2", "property": "electric field gradients and quadrupole couplings", "method": {"name": "r²SCAN", "program": "our DFT code", "known_error": "In our tests on 74 crystals, 83 quadrupole couplings of various elements lay typically 10% from the measured ones, and within 25% four times in five, though small ones can be far off."}, "notes": ["The gradients are for atoms at rest. Vzz is the tensor's principal value of largest size. A coupling is the size of eQVzz/h, for the isotope's tabulated quadrupole moment Q (Stone, IAEA, INDC(NDS)-0833, 2021). A site's number counts its element's sites in the structure's order."], "caution": "Some of these results are doubtful; see the notes after them.", "values": {"sites": {"Ca": {"Vzz_1e21_V_per_m2": 1.75, "asymmetry": 0.26, "isotope": "43Ca", "quadrupole_coupling_size_MHz": 1.72, "highest_NQR_line_MHz": 0.367}, "Mg": {"Vzz_1e21_V_per_m2": 0.02}, "Pd1": {"Vzz_1e21_V_per_m2": -2.71, "asymmetry": 0.0, "isotope": "105Pd", "quadrupole_coupling_size_MHz": 43.3, "highest_NQR_line_MHz": 13.0}, "Pd2": {"Vzz_1e21_V_per_m2": -3.18, "asymmetry": 0.05, "isotope": "105Pd", "quadrupole_coupling_size_MHz": 50.8, "highest_NQR_line_MHz": 15.2}, "Ga1": {"Vzz_1e21_V_per_m2": -3.13, "asymmetry": 0.0, "Vzz_axis": "along c", "isotope": "69Ga", "quadrupole_coupling_size_MHz": 12.9, "highest_NQR_line_MHz": 6.47}, "Ga2": {"Vzz_1e21_V_per_m2": -2.6, "asymmetry": 0.0, "Vzz_axis": "along c", "isotope": "69Ga", "quadrupole_coupling_size_MHz": 10.8, "highest_NQR_line_MHz": 5.38}, "Ga3": {"Vzz_1e21_V_per_m2": -4.97, "asymmetry": 0.33, "Vzz_axis": "along c (towards a neighbouring Pd)", "isotope": "69Ga", "quadrupole_coupling_size_MHz": 20.6, "highest_NQR_line_MHz": 10.5}}}, "structure": {"cell": {"a": 4.135, "c": 11.323}, "sites": [["Ca", "2g", 0, 0.5, 0.2607], ["Mg", "1a", 0, 0, 0], ["Pd", "1b", 0.5, 0.5, 0], ["Pd", "2g", 0, 0.5, 0.6307], ["Ga", "1c", 0.5, 0.5, 0.5], ["Ga", "1d", 0, 0, 0.5], ["Ga", "2g", 0, 0.5, 0.8514]], "relaxed_in": "r²SCAN", "starting_structure": "a calculated one from the Alexandria database"}, "ground_state": {"method": "r²SCAN", "program": "our DFT code", "energy_above_hull_meV_per_atom": 67, "magnetic_order": "none"}, "notes_on_the_results": {"notes": ["By Löwdin's projections, Ga1's p orbital along the axis of Vzz holds 0.83 electrons, and the two across it 0.69 each on average; Ga2's p orbital along the axis of Vzz holds 0.81 electrons, and the two across it 0.69 each on average; Ga3's p orbital along the axis of Vzz holds 0.92 electrons, and the two across it 0.87 each on average. These counts move charge from anions to cations, so they compare only between sites with like neighbours, and to about 0.03 electron. In our tests an imbalance of under 0.2 electron followed the gradient poorly.", "The gradient at Pd1 and Pd2 is what is left of large parts that cancel. In our repeats of gradients over 0.3 × 10²¹ V/m² that passed our other checks, our DFT code's and VASP's sizes differed by over a quarter at 3 of 36 sites of Pd and 12 of 55 of Pt.", "At Ca, Mg, Pd1 and Pd2, a coarser mesh of k-points may change the gradient by up to a quarter, or by 0.04 × 10²¹ V/m² where it is small.", "At Mg the asymmetry comes out as 0.00, and 25Mg's coupling and highest NQR line as 0.096 and 0.029 MHz. Only Vzz is given as a value, and it shows only that the gradient is near zero, since in a metal so small a one may be mostly the k-mesh's noise."]}, "run_times": {"this_property": ["Our DFT code, r²SCAN single point with electric field gradients (10 atoms, 1,960 k-points): 27 s on 16 vCPUs (AMD EPYC).", "Our DFT code, r²SCAN single point with electric field gradients (10 atoms, 968 k-points): 63 s on 4 vCPUs (AMD EPYC).", "Our DFT code, r²SCAN single point (10 atoms, 432 k-points): 43 s on 4 vCPUs (AMD EPYC).", "Together these used 14 vCPU-minutes."]}}